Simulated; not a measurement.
{"formula": "CaClF", "space_group": "P4/nmm", "property": "large polarons", "method": {"name": "r²SCAN, by Fröhlich's model and Feynman's solution of it, from the band masses, the Born charges and the vibrations at Γ", "program": "dft", "known_error": "In our tests on six simple semiconductors and halides, the electrons' coupling lay within 20% of the value that follows from measurements in five (listed by Devreese, arXiv:cond-mat/0004497) and was half of it in CuCl (whose measured phonon we took from memory), and holes, edges of d or f bands and compounds of Pb, Bi or Po weren't tested."}, "notes": ["Masses are in electron masses, at the polar phonons' energy from each band edge, and α is the Fröhlich coupling. The model leaves out short-range forces, which can trap a carrier whatever its α.", "Here k is in the reciprocal vectors of the cell that is given.", "The remaining notes are on the crystal's structure and ground state.", "The gap of a halide in r²SCAN is typically 25 to 35% too narrow, by our tests."], "structure": {"origin_choice": 2, "cell": {"a": 3.867, "c": 6.871}, "sites": [["Ca", "2c", 0.25, 0.25, 0.1932], ["Cl", "2c", 0.25, 0.25, 0.6465], ["F", "2a", 0.75, 0.25, 0]], "relaxed_in": "r²SCAN", "starting_structure": "a measured one from the Crystallography Open Database"}, "values": {"electron_frohlich_coupling": 3.59, "electron_polaron_binding_meV": 163, "electron_polaron_mass_m_e": 1.5, "hole_frohlich_coupling": 12.8, "hole_polaron_binding_meV": null, "hole_polaron_mass_m_e": null, "mean_longitudinal_polar_phonon_meV": 43}, "ground_state": {"method": "r²SCAN", "program": "dft", "energy_above_hull_meV_per_atom": 0, "magnetic_order": "none"}, "notes_on_the_results": {"notes": ["ε∞ is 2.89 and ε₀ is 9.78, and 1/ε∞ − 1/ε₀, as a mean over directions, is 0.244. The longitudinal polar modes that screen most lie between 25 and 53 meV.", "Electrons, at Γ: the conductivity mass is 0.65, and α uses ⟨√m⟩² = 0.67. Summed over the polar modes, α is 3.59, and with a mean phonon of 43 meV the length √(ħ/2mω) is 11.4 Å. The polaron is bound by 163 meV, and its mass is 1.5.", "Holes, at a point near k = (0.12, 0.12, 0): the conductivity mass is 7.3, and α uses ⟨√m⟩² = 8.7. Summed over the polar modes, α is 12.83, and with a mean phonon of 43 meV the length √(ħ/2mω) is 3.2 Å. The polaron is bound by 880 meV, and its mass is 3600. The polaron's binding and mass count as no value, since so strongly coupled a carrier may well trap itself and hop, which a large polaron's model doesn't describe. At Γ the valence bands are within 0.02 eV of this edge, which a parabola with that conductivity mass wouldn't be, so the holes' values are rough."]}, "run_times": {"this_property": ["r²SCAN DFPT Γ-point phonons, permittivity and Born charges with their ground state (6 atoms, 100 k-points, further k-points of its own for the field's response): 21 s on 4 vCPUs (Intel Xeon 6975P-C).", "r²SCAN single point with band energies, 2 runs (6 atoms, 100 k-points): 5 s (bands at 91 k-points) and 7 s (bands at 49 k-points) on 4 vCPUs (AMD EPYC).", "Together these used 2.2 vCPU-minutes."]}}